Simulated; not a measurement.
{"title": "CF₃• breaking the last Si–O back bond of (*O)SiF₃, from the O side, on amorphous SiO₂ with 4.1 F per nm² (after 2 HF), at site 1", "sort": "a radical's attack on the last back bond", "process": "chemical etching, by neutral molecules or atoms in a vacuum, with no ions, light or solvent", "equation": "(*O)SiF₃ + CF₃(g) → *OCF₃ + SiF₃(g)", "notation": "A star marks an atom that is bound to the rest of the solid, a dot a dangling bond, and (g) one molecule or atom in the gas.", "surface": "amorphous SiO₂ with 4.1 F per nm². The surface had already been through (*O)₃SiF + HF(g) → (*O)₂SiF₂ + *OH. Then came (*O)₂SiF₂ + HF(g) → (*O)SiF₃ + *OH. Each earlier step gave the lowest such product that a search found, whatever its barrier. The values are those of this slab's site 1 alone, and a glass's other sites can differ widely, even with the same formula.", "molecules": ["CF₃, trifluoromethyl radical"], "series": [{"series": "A radical breaks one of a surface atom's bonds (the surface: amorphous SiO₂ with 4.1 F per nm²; the site: 1; the bond: to *O (a back bond); the atom's end groups: F₃; the atom's bonds to the solid: 1; the atom that the radical attacks: its neighbour; the earlier steps: 2 × HF)", "what_changes": "the etchant", "here": "CF₃"}, {"series": "A radical breaks one of a surface atom's bonds (the etchant: CF₃; the surface: amorphous SiO₂ with 4.1 F per nm²; the site: 1; the bond: to *O (a back bond); the atom's end groups: F₃; the atom's bonds to the solid: 1; the earlier steps: 2 × HF)", "what_changes": "the atom that the radical attacks", "here": "its neighbour"}, {"series": "A radical breaks one of a surface atom's bonds (the etchant: CF₃; the atom's end groups: F₃; the atom's bonds to the solid: 1; the atom that the radical attacks: its neighbour; the earlier steps: 2 × HF; the kind of bond: one to the solid)", "what_changes": "the surface and its site", "here": "amorphous SiO₂ with 4.1 F per nm²; site 1; (*O)SiF₃; bond to *O (a back bond)"}, {"series": "A radical breaks one of a surface atom's bonds (the etchant: CF₃; the surface: amorphous SiO₂ with 4.1 F per nm²; the site: 1; the atom's end groups at first: F; the atom that the radical attacks: its neighbour; the kind of bond: one to the solid; the earlier steps' gas: HF)", "what_changes": "the number of earlier steps on that atom", "here": "2, (*O)SiF₃, bond to *O (a back bond)"}], "method": {"slab": "The slab was cut from a glass that the learned potential PET-MAD-S 1.6 quenched from the melt, and that r²SCAN+rVV10 relaxed to zero stress. Its lower part is held, and the cut bonds there are capped with H or OH. That potential chose which silanols to condense, and annealed the top, and r²SCAN+rVV10 then chose among several forms. F took the place of every silanol's OH, and one Si bears two. For this record DFT relaxed all but the 34 held atoms of the slab's 99 (Si₂₉H₈O₅₄F₈), in a periodic cell of 12.05 by 12.04 Å at 91° (1.45 nm²) that is 27.5 Å high.", "dft": "Plane-wave PAW DFT, with a cutoff of 570 eV (around which the plane waves fade out), the Γ point alone, Gaussian smearing of 0.01 eV and a dipole correction. Each gas is one molecule in a box, at the same cutoff. Structures were converged on r²SCAN+rVV10's own forces, to 0.03 eV/Å unless a doubt says otherwise, by our optimiser, in which a learned potential only chooses the next point. Each energy is then a single point with a search for lower electronic states, magnetic ones included. The values in HSE06-D3(BJ), rev-vdW-DF2, RPBE and ωB97M-V are such single points on r²SCAN+rVV10's structures, and not those methods' own minima or saddles. RPBE has no dispersion term, so can put a state that dispersion binds, as it does a large adsorbed molecule, far too high.", "search": "Paths were searched with the potential PET-MAD (PET-MAD-S 1.6, learned from r²SCAN without spin), with D3(BJ) added. From 1 choice of reacting atoms it relaxed 124 poses with the bonds half made, tried to climb from 10 of them to saddles, and drove the bonds from 10 other starts, and found 19 paths, repeats included. 3 of the lowest paths were then tried in DFT. A path, or another reaction altogether, may exist. Beside those counts, a second search from 23 new starts, with another learned potential, offered DFT two further paths. Paths that begin after some other reaction were refused. The lowest product was also sought by a second search, from new starts. In a further try DFT led the etchant to the bond along 5 open lines, which PET-MAD had helped to choose. On a line, one of the etchant's atoms was held near points 0.2 Å apart while the rest relaxed roughly, and was then let go. Saddles were sought freely from the humps of any line that ended as asked. Of 5 starts, none gave the step's new bonds with no other change, and none took the etchant to another atom or bond. The adsorbed complex was relaxed from a minimum that this try or an earlier search had met.", "zero_point_terms": "They are harmonic, from the vibrations of 10 atoms at and around the reacting bonds, with all the others held.", "warnings": "The optimiser's points go through the program's interface for dynamics, which can warn of a trajectory's energy whenever the search jumps to an unrelated structure. A real change of electronic state at a given structure shows against its single point, and is then listed as a doubt."}, "known_errors": ["For five abstractions of H from silanes and germane by H or Br atoms in the gas, whose measured activation energies are 0.03 to 0.22 eV, r²SCAN+rVV10 and HSE06-D3(BJ) gave no barrier, and CCSD(T) on r²SCAN+rVV10's paths was 67% too low, so all missed our mark. The highest step of one atom's removal didn't predict the measured activation energies of eight whole etches of Si and SiO₂, and missed our mark. Three of those, all by halogens or their atoms, had a stage for which no path to a stable product was found, and the other five were off by 0.8 eV on average (about 80%).", "In a random 44 steps with a whole barrier, a harder search from another seed moved that by a mean 0.04 eV (3%), and lowered no highest saddle by over 0.05 eV, but in two it found only a barrier 0.3 or 0.5 eV (5 or 48%) higher. Of eight with a partial or stray path, it lowered one by 1.05 eV (75% of those barriers' mean). Of 11 with no barrier, it gave a saddle in one. ", "Energies are electronic ones, extrapolated to no smearing, with no zero-point, thermal or entropy terms and no spin–orbit coupling. They hold for this slab and coverage, and the slab's size wasn't varied for this case.", "A surface that earlier steps prepared may not be in its lowest form. ", "So the lack of a path doesn't show that this step is hard."], "doubts": ["Semilocal DFT spreads an unpaired electron too widely, which usually lowers a radical's barriers, and can remove them."], "reacting_bonds": {"mechanism_searched": "The radical binds to O, and the bond parts. An attack on the bond's other atom is another step.", "where_the_product's_search_began": "directly", "bonds_to_form": ["O63–C100"], "bonds_to_break": ["Si74–O63"]}, "outcome": "No path for this step was found, so the barrier is unknown. The search ended thus: “The search hadn't ended after 540 DFT calculations.” The product is the lowest that a separate search with the potential found, relaxed by DFT.", "values": [{"quantity": "barrier", "definition": "No path was found.", "eV": null}, {"quantity": "adsorption energy", "definition": "The energy of the adsorbed complex less that of the reactants apart. It's negative where the gas binds, before it reacts. Only places near the reacting sites were searched.", "eV": {"r²SCAN+rVV10": -0.28, "HSE06-D3(BJ)": -0.18, "rev-vdW-DF2": -0.18, "RPBE": 0.23, "ωB97M-V": -0.25}, "agreement": "The slab's 4 methods with dispersion agree on the sign, and span 0.10 eV, or 36% of r²SCAN+rVV10's value. RPBE, without dispersion, has the opposite sign to r²SCAN+rVV10.", "zero_point_term_to_add_eV": {"r²SCAN+rVV10": 0.02}}, {"quantity": "reaction energy", "definition": "The energy of the products apart less that of the reactants apart. It's negative where the step releases energy.", "eV": {"r²SCAN+rVV10": 1.38, "HSE06-D3(BJ)": 1.43, "rev-vdW-DF2": 1.17, "RPBE": 1.16, "ωB97M-V": 1.34}, "agreement": "The slab's 4 methods with dispersion agree on the sign, and span 0.26 eV, or 19% of r²SCAN+rVV10's value. RPBE, without dispersion, has the same sign as r²SCAN+rVV10.", "zero_point_term_to_add_eV": {"r²SCAN+rVV10": 0.01}}], "states": {"about": "All of these are r²SCAN+rVV10's, unless a key names another method. An atom's number is its place in the cell, and a bonded neighbour is any atom within about 1.3 times the sum of the covalent radii, which at a saddle can be a mere contact. Energies count from the surface before the step, with any arriving gas far away. Atoms' moments are Hirshfeld's. A slab's gap and edges are those of the whole thin slab at its k-points, surface states and underside included, so they aren't the material's own. Where a molecule has no bound empty level, its LUMO is a state of its box. The dipole is the whole cell's, and is positive where its positive end is on top.", "in_order": [{"state": "the surface before the step", "is": "a minimum", "lengths_Å": {"Si74–O63": 1.6}, "bonded_neighbours_Å": {"O63": "Si74 1.60, Si48 1.61", "Si74": "F98 1.56, F96 1.57, F94 1.57, O63 1.60"}, "bader_charges_e": {"O63": -1.67, "Si74": 3.39}, "gap_eV": {"r²SCAN+rVV10": 6.56, "HSE06-D3(BJ)": 7.72}, "band_edges_from_the_vacuum_eV": {"r²SCAN+rVV10": {"highest_filled": -8.69, "lowest_empty": -2.13}, "HSE06-D3(BJ)": {"highest_filled": -9.66, "lowest_empty": -1.94}}, "dipole_e_Å": -0.73, "angles_deg": {"Si74–O63–Si48": 143}}, {"state": "the arriving gas", "is": "a molecule of CF₃", "bonded_neighbours_Å": {"C100": "F102 1.32, F103 1.32, F101 1.32"}, "bader_charges_e": {"C100": 1.99}, "moments_muB": {"molecule": 1.0, "C100": 0.66, "F101": 0.11, "F102": 0.11, "F103": 0.11}, "homo_lumo_gap_eV": {"r²SCAN+rVV10": 3.85, "HSE06-D3(BJ)": 4.78}}, {"state": "the adsorbed complex", "is": "a minimum off the path, the lowest that was found with the gas whole, which may lie at another site", "energy_eV": -0.28, "lengths_Å": {"F103–Si75": 3.2, "F102–F96": 2.9}, "bonded_neighbours_Å": {"Si75": "O73 1.61, O64 1.63, O80 1.63, O89 1.64", "F96": "Si74 1.57", "F102": "C100 1.32", "F103": "C100 1.32"}, "bader_charges_e": {"Si75": 3.35, "F96": -0.86, "F102": -0.67, "F103": -0.67, "sum over the atoms from the gas": -0.01}, "moments_muB": {"cell": 1.0, "C100": 0.66, "F102": 0.11, "F101": 0.11, "F103": 0.11}, "gap_eV": {"r²SCAN+rVV10": 3.83, "HSE06-D3(BJ)": 4.79}, "dipole_e_Å": -0.69}, {"state": "the surface after the step", "is": "a minimum", "lengths_Å": {"O63–C100": 1.34}, "bonded_neighbours_Å": {"O63": "C100 1.34, Si48 1.64", "C100": "F102 1.32, F103 1.34, F101 1.36, O63 1.34"}, "bader_charges_e": {"O63": -1.42, "C100": 2.56}, "gap_eV": {"r²SCAN+rVV10": 6.62, "HSE06-D3(BJ)": 7.76}, "band_edges_from_the_vacuum_eV": {"r²SCAN+rVV10": {"highest_filled": -8.74, "lowest_empty": -2.12}, "HSE06-D3(BJ)": {"highest_filled": -9.71, "lowest_empty": -1.95}}, "dipole_e_Å": -0.76}, {"state": "the leaving gas", "is": "a molecule of SiF₃", "bonded_neighbours_Å": {"Si74": "F94 1.58, F98 1.58, F96 1.58"}, "bader_charges_e": {"Si74": 2.58}, "moments_muB": {"molecule": 1.0, "Si74": 0.78}, "homo_lumo_gap_eV": {"r²SCAN+rVV10": 3.09, "HSE06-D3(BJ)": 3.7}}]}, "structures": {"about": "Positions in Å of the reacting groups and the atoms that hold them, with the vacuum along +z. The minima and saddles are r²SCAN+rVV10's. The slab is periodic in its plane, so two bonded atoms may be printed a cell apart.", "the surface before the step": "Si48 7.52 2.56 11.96; O63 6.78 3.26 13.20; Si74 5.39 3.31 14.00; F94 4.49 2.09 13.61; F96 4.62 4.61 13.58; F98 5.61 3.37 15.54", "the surface after the step": "Si48 7.53 2.55 11.94; O63 6.81 3.30 13.21; C100 5.50 3.36 13.46; F101 4.84 2.27 12.99; F102 5.28 3.45 14.76; F103 4.94 4.44 12.87"}, "notes_on_the_results": {"doubts": ["This is one patch of 1.5 nm² of one glass, whose sites differ from each other and from other patches'. It has strained small rings, and hollows about 5 Å deep. Its highest filled level lies at its back."]}, "run_times": ["search for the lowest product with the learned potential PET-MAD and D3(BJ), 3 runs (97 to 103 atoms): 362 to 592 s each on 16 vCPUs (AMD EPYC, Intel Xeon).", "r²SCAN+rVV10 relaxation, with the learned potential PET-MAD choosing the steps, 18 runs (95 to 103 atoms): 36 to 1,710 s each on 16 vCPUs (AMD EPYC, AMD EPYC 9755, Intel Xeon, Intel Xeon 6975P-C).", "r²SCAN+rVV10 single point, with a search for lower electronic states, 18 runs (95 to 103 atoms): 47 to 225 s each on 16 vCPUs (AMD EPYC, AMD EPYC 9755, Intel Xeon, Intel Xeon 6975P-C).", "r²SCAN+rVV10 relaxation of a molecule in the DFT code, with the learned potential PET-MAD choosing the steps, 5 runs (2 to 4 atoms): 11 to 70 s each on 8 vCPUs (AMD EPYC, Intel Xeon).", "r²SCAN+rVV10 single point of a molecule in the DFT code, with a search for lower electronic states, 4 runs (2 to 4 atoms): 17 to 39 s each on 8 vCPUs (AMD EPYC).", "relaxations with the learned potential PET-MAD and D3(BJ) (99 atoms): 602 s on 8 vCPUs (AMD EPYC).", "search for the step's paths with the learned potential PET-MAD and D3(BJ) (103 atoms): 5,612 s on 16 vCPUs (AMD EPYC).", "starts for a second search with the learned potential PET-MAD and D3(BJ) (103 atoms): 409 s on 8 vCPUs (AMD EPYC).", "searches for saddles and their ends with a learned potential, and not DFT (103 atoms): 153 s on one shared H100.", "single points on a second search's paths with the learned potential PET-MAD and D3(BJ) (103 atoms): 170 s on 4 vCPUs (AMD EPYC).", "r²SCAN+rVV10 search for saddles and their ends in the DFT code, with the learned potential PET-MAD choosing the steps (103 atoms): 20,486 s on 16 vCPUs (AMD EPYC).", "first guesses at the step's saddles with the learned potential PET-MAD and D3(BJ) (103 atoms): 288 s on 16 vCPUs (Intel Xeon).", "relaxations with a learned potential, and not DFT (99 atoms): 37 s on one shared H100.", "checks of the proposed structures with the learned potential PET-MAD and D3(BJ) (103 atoms): 76 s on 8 vCPUs (AMD EPYC).", "rev-vdW-DF2 single point of a molecule in the DFT code, with a search for lower electronic states, 2 runs (4 atoms): 17 to 28 s each on 8 vCPUs (AMD EPYC).", "RPBE single point of a molecule in the DFT code, with a search for lower electronic states, 2 runs (4 atoms): 12 to 17 s each on 8 vCPUs (AMD EPYC).", "HSE06-D3(BJ) single point of a molecule in the DFT code, with a search for lower electronic states, 2 runs (4 atoms): 16 to 24 s each on 8 vCPUs (AMD EPYC).", "ωB97M-V single point of a molecule in the DFT code, with a search for lower electronic states, 2 runs (4 atoms): 35 to 76 s each on 8 vCPUs (AMD EPYC, Intel Xeon).", "rev-vdW-DF2 single point, with a search for lower electronic states, 4 runs (99 to 103 atoms): 58 to 114 s each on 16 vCPUs (AMD EPYC 9755, Intel Xeon 6975P-C).", "RPBE single point, with a search for lower electronic states, 4 runs (99 to 103 atoms): 29 to 99 s each on 16 vCPUs (AMD EPYC 9755, Intel Xeon 6975P-C, Intel Xeon Platinum 8259CL).", "HSE06-D3(BJ) single point, with a search for lower electronic states, 4 runs (99 to 103 atoms): 15 to 17 s each on one H100.", "ωB97M-V single point, with a search for lower electronic states, 4 runs (99 to 103 atoms): 26 to 34 s each on one H100.", "r²SCAN+rVV10 force constants by finite differences in the DFT code, 4 runs (99 to 103 atoms): 519 to 1,776 s each on 16 vCPUs (AMD EPYC 9755, Intel Xeon 6975P-C).", "r²SCAN+rVV10 force constants by finite differences in the DFT code, 2 runs (4 atoms): 129 to 203 s each on 8 vCPUs (AMD EPYC).", "search for open lines to the bond with the learned potential PET-MAD and D3(BJ) (103 atoms): 1,678 s on 16 vCPUs (AMD EPYC).", "r²SCAN+rVV10 search for a direct attack in the DFT code, with the learned potential PET-MAD choosing the steps, 5 runs (103 atoms): 1,118 to 1,955 s each on 16 vCPUs (AMD EPYC)."]}